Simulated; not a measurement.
{"formula": "Ca2Ir12P7", "space_group": "P-3", "property": "relaxed structure and formation energy", "method": {"name": "r²SCAN", "program": "our DFT code", "known_error": "On compounds other than oxides and halides in our tests, it missed measured formation enthalpies by 0.06 eV per atom and volumes by 1.6% on average. Its competing phases and elements may have used any of our builds. Put on one zero, their energies agreed within 0.13 meV per atom in nine of ten, but about one magnetic run in fifty ended in another state."}, "notes": ["A learned potential took the relaxation's first steps, and DFT finished it. No distortion of lower symmetry was looked for, except any that an order of spins or orbitals brings, so the crystal may be unstable against one.", "The values with spin–orbit coupling rest on a further run, with no atom moved. All the others leave it out. In our tests on six compounds, our DFT code and VASP differed by 0.01 eV per atom on average in the coupling's effect on the formation energy.", "The hull is built from a list of measured and predicted phases of these elements, in the same method. Most of those were relaxed by a learned potential and then loosely by DFT, which in a few left the potential's cell as it was.", "In our tests the cohesive energies of 22 transition metals missed by 0.4 eV per atom on average, and a compound carries its elements' errors in proportion.", "The states at the Fermi level are averaged over about 0.1 eV.", "A label such as Ir1 counts that element's sites, in the structure's order.", "The formation energy is relative to fcc Ca, fcc Ir and black P (measured enthalpies usually start from red P or else from white P, which lies higher).", "The relaxed crystal is itself among the listed phases, one from the Materials Project."], "caution": "Some of these results are doubtful; see the notes after them.", "structure": {"cell": {"a": 9.517, "c": 3.93}, "sites": [["Ca", "2d", "1/3", "2/3", 0.2476], ["Ir", "6g", 0.066, 0.4494, 0.7515], ["Ir", "6g", 0.1033, 0.2604, 0.257], ["P", "1a", 0, 0, 0], ["P", "6g", 0.125, 0.7143, 0.743]], "relaxed_in": "r²SCAN", "before_relaxation": {"source": "a calculated one from the Materials Project", "space_group": "P-3", "cell": {"a": 9.599, "c": 3.948}, "sites": [["Ca", "2d", "1/3", "2/3", 0.2494], ["Ir", "6g", 0.0656, 0.4491, 0.75], ["Ir", "6g", 0.1037, 0.2606, 0.2549], ["P", "1a", 0, 0, 0], ["P", "6g", 0.1244, 0.7141, 0.7462]]}}, "values": {"formation_energy_eV_per_atom": -0.674, "energy_above_hull_meV_per_atom": 25, "cohesive_energy_eV_per_atom": 6.07, "band_gap_eV": 0.0, "states_at_fermi_level_per_eV_per_atom": 0.51, "unenhanced_sommerfeld_coefficient_mJ_per_K2_per_mol_of_atoms": 1.2, "density_g_per_cm3": 14.03, "volume_Å3_per_atom": 14.68, "magnetic_order": "none", "formation_energy_with_spin_orbit_eV_per_atom": -0.642, "band_gap_with_spin_orbit_eV": 0.0, "states_at_fermi_level_with_spin_orbit_per_eV_per_atom": 0.48, "dimensions_of_bonding": 3, "is_polar": false, "nearest_neighbours_Å": {"Ir–P": 2.29, "Ca–P": 2.97}, "neighbours": {"Ca": "6 P (3 at 2.97 and 3 at 3.00 Å) [CaP₆ trigonal prism]", "Ir1": "4 P (2 at 2.29 to 2.30 and 2 at 2.58 to 2.62 Å, the nearest two 116° apart) and 5 Ir at 2.74 to 2.89 Å [IrP₄ tetrahedron, uneven bonds, angles 98 to 116°]", "Ir2": "4 P at 2.30 to 2.58 Å and 7 Ir at 2.79 to 2.96 Å", "P1": "6 Ir at 2.39 Å", "P2": "7 Ir at 2.29 to 2.62 Å and 2 Ca at 2.97 and 3.00 Å"}, "shortest_distances_of_other_pairs_Å": {"Ca–Ir": 3.05, "Ca–Ca": 3.93}, "lowest_mixture_of_other_formulas": [{"formula": "Ca5Ir19P12", "space_group": "P-62m", "share_of_atoms": 0.686, "formation_energy_eV_per_atom": -0.801, "structure_is_from": "the Materials Project"}, {"formula": "Ir2P", "space_group": "Fm-3m", "share_of_atoms": 0.314, "formation_energy_eV_per_atom": -0.475, "structure_is_from": "the Materials Project"}], "energy_above_that_mixture_meV_per_atom": 25}, "notes_on_the_results": {"notes": ["Through its 6 P, Ca shares faces with 2 Ca, edges with 12 Ir, and corners with 18 Ir. Through its 4 P, Ir1 shares edges with 3 Ca and 5 Ir, and corners with 2 Ca and 14 Ir (Ir–P–Ir 98 to 144°). Through its 4 P, Ir2 shares edges with 1 Ca and 5 Ir, and corners with 4 Ca and 13 Ir (Ir–P–Ir 74 to 180°).", "Learned potentials relaxed some other structures of this formula and put them higher, and DFT didn't calculate them, so one may still be lower. The nearest is in space group P-6, and is estimated to lie about 15 meV per atom higher.", "No lower state came from starting with parallel or opposed spins."]}, "run_times": {"relaxation_and_ground_state": ["The learned potential PET-MAD, first guess at the structure, which DFT may not use (21 atoms): 13 s on 4 vCPUs (Intel Xeon).", "Our DFT code, r²SCAN single point (21 atoms, 36 k-points, spin-polarised): 25 s on 4 vCPUs (AMD EPYC).", "Our DFT code, r²SCAN single point, 12 runs: from 7 s (21 atoms, 144 k-points, light settings) to 79 s (42 atoms, 72 k-points, spin-polarised, light settings) on 16 vCPUs (AMD EPYC), summing to 5.2 min.", "Our DFT code, r²SCAN relaxation (21 atoms, 144 k-points, 7 steps): 15 s on 16 vCPUs (AMD EPYC).", "Our DFT code, r²SCAN single point with band energies (21 atoms, 160 k-points, bands at 128 k-points): 25 s on 16 vCPUs (AMD EPYC).", "Our DFT code, r²SCAN single point with density of states (21 atoms, 81 k-points, 648-point k-mesh for the density of states): 20 s on 16 vCPUs (AMD EPYC).", "Our DFT code, r²SCAN+SOC single point with density of states (21 atoms, 81 k-points, 648-point k-mesh for the density of states): 71 s on 16 vCPUs (AMD EPYC).", "Together these used 2.0 vCPU-hours."]}}